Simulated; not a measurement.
{"formula": "K2PbSeS", "space_group": "P2_1/m", "property": "orbital make-up of the electronic states", "method": {"name": "r²SCAN+rVV10, with Löwdin's projections of the states", "program": "our DFT code", "known_error": "In our tests on 61 crystals, our DFT code and VASP agreed within 0.05 eV on a centre and 1 point on a share nine times in ten, but another choice of orbitals often changes a share by 10 to 60% of itself, and typically moves a centre by 0.1 eV, or by 0.3 for an early metal's d and 0.7 for a metal's p."}, "notes": ["Our DFT code projects the states on free atoms' orbitals, made orthogonal by Löwdin's method, and our own script averages over energy, so counts and shares are approximate.", "A shell's centre is the mean energy of the middle 80% of its filled states, over all its element's atoms, and its marks are the means around their 10% and 90% points. Its count includes its share of the bonds, so a formally empty shell has one too.", "Energies are from the valence-band top, and states are counted down to −17 eV. A shell may have gaps between its marks, so its centre is a mean and needn't be a level. Weight in a distant band can pull a mark far out, and the centre too.", "The shares of the highest filled and the lowest empty state are means over any states that are degenerate with them. Those within 0.3 eV can differ, since a flatter band nearby can outweigh that state.", "The rest of the states lies in shells that aren't named, such as most elements' outer s, or in no orbital, as between the atoms. Most metals' empty p shells aren't projected on, so their neighbours' counts and shares take in part of that weight.", "These states are calculated without spin–orbit coupling, which would split Pb 6p and Se 4p.", "The remaining notes are on the crystal's structure and ground state.", "With spin–orbit coupling a gap in r²SCAN+rVV10 is usually too narrow, so it needn't be nearer the real one than the gap without."], "caution": "The crystal's structure or ground state is in some doubt; see the notes after the results.", "values": {"filled_shells": {"K 3p": {"electrons_per_atom": 6.0, "centre_eV": -13.7, "lower_mark_eV": -14.0, "upper_mark_eV": -13.4}, "Pb 6s": {"electrons_per_atom": 1.8, "centre_eV": -7.47, "lower_mark_eV": -11.0, "upper_mark_eV": -2.4}, "Pb 6p": {"electrons_per_atom": 1.9, "centre_eV": null, "lower_mark_eV": null, "upper_mark_eV": -1.1}, "Se 4p": {"electrons_per_atom": 4.9, "centre_eV": -1.58, "lower_mark_eV": -3.3, "upper_mark_eV": -0.6}, "S 3p": {"electrons_per_atom": 5.1, "centre_eV": -1.51, "lower_mark_eV": -3.0, "upper_mark_eV": -0.7}}, "shares_within_0.3_eV_of_the_valence_band_top_percent": {"Se 4p": 54, "S 3p": 18, "Pb 6s": 16, "Pb 6p": 6, "the rest": 5}, "shares_within_0.3_eV_of_the_conduction_band_bottom_percent": {"Pb 6p": 55, "Se 4p": 12, "Pb 6s": 7, "S 3p": 6, "the rest": 19}, "shares_of_the_highest_filled_state_percent": {"Se 4p": 55, "S 3p": 21, "Pb 6s": 18, "Pb 6p": 4, "the rest": 3}, "shares_of_the_lowest_empty_state_percent": {"Pb 6p": 57, "Se 4p": 8, "Pb 6s": 7, "S 3p": 5, "the rest": 23}}, "structure": {"cell": {"a": 8.98, "b": 4.32, "c": 9.358, "beta": 102.68}, "sites": [["K", "2e", 0.1364, 0.25, 0.3932], ["K", "2e", 0.2935, 0.25, 0.9024], ["Pb", "2e", 0.5079, 0.25, 0.3603], ["Se", "2e", 0.6398, 0.25, 0.821], ["S", "2e", 0.7885, 0.25, 0.3453]], "relaxed_in": "r²SCAN+rVV10", "starting_structure": "a calculated one from the Alexandria database"}, "ground_state": {"method": "r²SCAN+rVV10", "program": "our DFT code", "energy_above_hull_meV_per_atom": 37, "magnetic_order": "none"}, "notes_on_the_results": {"notes": ["Part of Pb 6p lies far down, among the s bands, which pull its lower mark down to −11.2 eV, and can pull its centre too, which comes out at −3.32 eV, so neither is given as a value.", "The highest energy at which K 3p holds most of the states is −13.36 eV, and the next band begins 0.85 eV above that.", "The remaining notes are on the crystal's structure and ground state.", "Spin–orbit coupling narrows the gap in r²SCAN+rVV10 little, if at all. In our tests on such compounds of Pb, Bi or Po, that gap was typically 20 to 30% narrower than HSE06's, which may itself be too wide."]}, "run_times": {"this_property": ["Our DFT code, r²SCAN+rVV10 single point with density of states (10 atoms, 54 k-points, 546-point k-mesh for the density of states): 40 s on 16 vCPUs (Intel Xeon)."]}}